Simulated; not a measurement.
{"title": "H* + H* → H₂(g), at the two atoms of one dimer (Si–H and Si–H) on Si(001)-2×1, with one C atom just under the site", "sort": "recombinative desorption", "process": "epitaxy on Si from the vapour, or its doping, pretreatment or contamination", "equation": "H* + H* → H₂(g)", "surface": "Si(001)-2×1, with one C atom just under the site: rows of dimers, eight to a cell. It is clean but for the reacting site. The site is the two atoms of one dimer (Si and Si), which each bear H. In the equation, * marks a group on the surface.", "series": [{"series": "recombinative desorption, as a guest atom changes (reaction: H* + H* → H₂(g); crystal: Si; face: (001)-2×1; cover of the other sites: none; at the two atoms of one dimer (Si–H and Si–H))", "what_changes": "a guest atom", "here": "with one C atom just under the site"}, {"series": "recombinative desorption, as the reaction changes (crystal: Si; face: (001)-2×1; cover of the other sites: none; site: the two atoms of one dimer; a guest atom: with one C atom just under the site)", "what_changes": "the reaction", "here": "H* + H* → H₂(g), at the two atoms of one dimer (Si–H and Si–H)"}, {"series": "recombinative desorption, as the cover of the other sites changes (reaction: H* + H* → H₂(g); crystal: Si; face: (001)-2×1; a guest atom: with one C atom just under the site; at the two atoms of one dimer (Si–H and Si–H))", "what_changes": "the cover of the other sites", "here": "none"}, {"series": "recombinative desorption, as the site changes (reaction: H* + H* → H₂(g); crystal: Si; face: (001)-2×1; cover of the other sites: none; a guest atom: with one C atom just under the site)", "what_changes": "the site", "here": "at the two atoms of one dimer (Si–H and Si–H)"}], "method": {"slab": "The slab has 7 atomic layers, and was built at the bulk's r²SCAN+rVV10 lattice constants. Its lowest two layers are held, as is the underside's ending of H. The top's reconstruction and cover were chosen, and weren't tested against others. For this record DFT relaxed all but the 64 held atoms of the slab's 146 (Si₁₁₁CH₃₄), in a periodic cell of 15.37 by 15.37 Å at 90° (2.36 nm²) that is 22.5 Å high.", "dft": "Plane-wave PAW DFT in our DFT code, with a cutoff of 510 eV (around which the plane waves fade out), the single k-point (0.25, 0.25), Gaussian smearing of 0.02 eV and a dipole correction. Each gas is one molecule in a box, at the same cutoff. Structures were converged on r²SCAN+rVV10's own forces, to 0.03 eV/Å unless a doubt says otherwise, by our optimiser, in which a learned potential only chooses the next point. Each energy is then a single point with a search for lower electronic states, magnetic ones included. The values in HSE06-D3(BJ), rev-vdW-DF2 and RPBE are such single points on r²SCAN+rVV10's structures, and not those methods' own minima or saddles. RPBE has no dispersion term, so can put a state that dispersion binds, as it does a large adsorbed molecule, far too high.", "search": "Paths were searched with the potential PET-MAD (PET-MAD-S 1.6, learned from r²SCAN without spin), with D3(BJ) added. From 3 choices of reacting atoms it relaxed 96 poses with the bonds half made, tried to climb from 3 of them to saddles, and drove the bonds from 10 other starts, and found 13 paths, repeats included. 2 of the lowest paths were then tried in DFT. The record gives one that runs downhill from the gas if there is one, and otherwise the lowest, preferring those without side reactions. Each saddle has a negative curvature in DFT, and was followed down on both sides. A lower path, or another reaction altogether, may exist.", "zero_point_terms": "They are harmonic, from the vibrations of 8 atoms at and around the reacting bonds, with all the others held. Each is for r²SCAN+rVV10's own states, and needn't suit a method whose value is between others.", "warnings": "The optimiser's points go through the program's interface for dynamics, which can warn of a trajectory's energy whenever the search jumps to an unrelated structure. A real change of electronic state at a given structure shows against its single point, and is then listed as a doubt."}, "known_errors": ["This sort of step missed our check against measurements. Against 6 measured barriers to the desorption of H₂ from Si, Ge and diamond, and of HCl and HBr from Ge, with zero-point terms added and the lowest of our mechanisms for each, r²SCAN+rVV10 was off by 0.33 eV on average (15% of their mean size), and too high in 4. On the same structures the error was 0.34 eV (15%) in HSE06-D3(BJ), 0.43 eV (19%) in rev-vdW-DF2, 0.49 eV (21%) in RPBE. Of 8 differences over 0.3 eV between those cases, r²SCAN+rVV10 had the right sign in 8, and was off by 0.63 eV (39%) on average. Most of the references rest on desorption peaks with an assumed prefactor, and are uncertain by about 15%. The largest misses, on diamond, are each for one mechanism. ", "In 94 random steps of this kind, a second search with two to four times the tries found a path more than 0.1 eV lower, or one with no barrier, in 6, where barriers averaged 1.0 eV. Six slower ones hadn't ended, and neither search can find a mechanism that wasn't among its routes.", "On our structures, mostly of non-metals, VASP's single points repeated 133 of r²SCAN+rVV10's barriers to 0.008 eV on average (1% of their mean size), and 159 reaction energies to 0.012 eV (1%). A finer k-mesh moved such values by under 0.01 eV on average (under 1%), and by 0.17 eV at most.", "Energies are electronic ones, extrapolated to no smearing, with no zero-point, thermal or entropy terms and no spin–orbit coupling. They hold for this slab and coverage, and the slab's size wasn't varied for this case."], "doubts": ["Some of these results are doubtful; see the notes after them."], "reacting_bonds": {"site_and_mechanism": "the two groups join and leave", "bonds_to_form": ["H145–H146"], "bonds_to_break": ["Si11–H145", "Si12–H146"], "pairs_that_the_search_drew_together": ["Si11–H146"]}, "outcome": "One saddle was found on the path.", "values": [{"quantity": "barrier", "definition": "The energy of the saddle less that of the surface before the step.", "eV": {"r²SCAN+rVV10": 2.62, "HSE06-D3(BJ)": 2.6, "rev-vdW-DF2": 2.47, "RPBE": 2.5}, "agreement": "The slab's 3 methods with dispersion span 0.15 eV, or 6% of r²SCAN+rVV10's value.", "zero_point_term_to_add_eV": {"r²SCAN+rVV10": -0.1}}, {"quantity": "reverse barrier", "definition": "The energy of the saddle less that of the path's end.", "eV": {"r²SCAN+rVV10": 0.44, "HSE06-D3(BJ)": 0.42, "rev-vdW-DF2": 0.55, "RPBE": 0.61}, "agreement": "The slab's 3 methods with dispersion span 0.13 eV, or 30% of r²SCAN+rVV10's value.", "zero_point_term_to_add_eV": {"r²SCAN+rVV10": 0.01}}, {"quantity": "reaction energy", "definition": "The energy of the products apart less that of the surface before the step. It's negative where the step releases energy. The surface after is the lowest of 3 relaxed forms.", "eV": {"r²SCAN+rVV10": 2.25, "HSE06-D3(BJ)": 2.28, "rev-vdW-DF2": 1.99, "RPBE": 1.86}, "agreement": "The slab's 3 methods with dispersion agree on the sign, and span 0.29 eV, or 13% of r²SCAN+rVV10's value. RPBE, without dispersion, has the same sign as r²SCAN+rVV10.", "zero_point_term_to_add_eV": {"r²SCAN+rVV10": -0.17}}, {"quantity": "reaction energy before anything leaves", "definition": "The energy of the path's end less that of the surface before the step.", "eV": {"r²SCAN+rVV10": 2.18, "HSE06-D3(BJ)": 2.18, "rev-vdW-DF2": 1.92, "RPBE": 1.89}, "agreement": "The slab's 3 methods with dispersion agree on the sign, and span 0.26 eV, or 12% of r²SCAN+rVV10's value. RPBE, without dispersion, has the same sign as r²SCAN+rVV10.", "zero_point_term_to_add_eV": {"r²SCAN+rVV10": -0.11}}, {"quantity": "desorption energy of what leaves", "definition": "The energy of the products apart less that of the path's end. It includes the surface's relaxation afterwards, and no barrier to it was searched for.", "eV": {"r²SCAN+rVV10": 0.07, "HSE06-D3(BJ)": 0.1, "rev-vdW-DF2": 0.07, "RPBE": -0.03}, "agreement": "The slab's 3 methods with dispersion agree on the sign, and span 0.03 eV.", "zero_point_term_to_add_eV": {"r²SCAN+rVV10": -0.05}}], "rate_constants": {"about": "log₁₀ of rates in s⁻¹ over one saddle at one site, by harmonic transition-state theory. Each takes its method's energies, and r²SCAN+rVV10's quantum vibrations of the atoms that the zero-point terms cover, with those under 50 cm⁻¹ raised to that. The spread is that of the methods with dispersion. It isn't the whole error, since tunnelling, other paths, anharmonic motion and the other atoms' entropy are left out. None is given where a barrier is too low for the theory, or from a molecule that the method binds by under 3kT. They haven't been checked against measurements, and aren't rates of growth or etching.", "tables": [{"of": "From the surface before the step over the saddle.", "rates": [{"celsius": 400, "log10_per_second": {"r²SCAN+rVV10": -5.6, "HSE06-D3(BJ)": -5.5, "rev-vdW-DF2": -4.5, "RPBE": -4.7}, "spread_in_decades": 1.1}, {"celsius": 600, "log10_per_second": {"r²SCAN+rVV10": -1.2, "HSE06-D3(BJ)": -1.1, "rev-vdW-DF2": -0.3, "RPBE": -0.5}, "spread_in_decades": 0.9}, {"celsius": 800, "log10_per_second": {"r²SCAN+rVV10": 1.5, "HSE06-D3(BJ)": 1.6, "rev-vdW-DF2": 2.3, "RPBE": 2.1}, "spread_in_decades": 0.8}, {"celsius": 1000, "log10_per_second": {"r²SCAN+rVV10": 3.4, "HSE06-D3(BJ)": 3.5, "rev-vdW-DF2": 4.1, "RPBE": 3.9}, "spread_in_decades": 0.7}]}]}, "notes": ["HSE06-D3(BJ)'s values are less sure, since the program warned of the surface before the step, the saddle, the path's end and the surface after the step (dispersion reference change)."], "states": {"about": "All of these are r²SCAN+rVV10's, unless a key names another method. An atom's number is its place in the cell, and a bonded neighbour is any atom within about 1.3 times the sum of the covalent radii, which at a saddle can be a mere contact. Energies count from the surface before the step, with any arriving gas far away. An imaginary wavenumber is from DFT's curvature along a direction that the optimiser's model gave, so its size is a lower limit. Stiff vibrations are the harmonic ones above 1300 cm⁻¹, of the atoms around the reacting bonds alone. Bader's charges are left out where their basins were doubtful, and on a slab with covalent bonds between like atoms, where their signs can mislead. Löwdin's are on another scale, and are too positive by the electrons that their orbitals miss, as their mean shows. A slab's gap and edges are those of the whole thin slab at its k-points, surface states and underside included, so they aren't the material's own. Those points omit Γ, so they can overstate even the slab's gap, and serve only to compare states. Where a molecule has no bound empty level, its LUMO is a state of its box. The dipole is the whole cell's, and is positive where its positive end is on top.", "in_order": [{"state": "the surface before the step", "is": "a minimum", "energy_eV": 0.0, "lengths_Å": {"H145–H146": 3.47, "Si11–H145": 1.49, "Si12–H146": 1.49, "Si11–H146": 3.24}, "stiff_vibrations_per_cm": [2161, 2168], "bonded_neighbours_Å": {"Si11": "H145 1.49, C23 1.97, Si27 2.41, Si12 2.42", "Si12": "H146 1.49, Si24 2.34, Si28 2.38, Si11 2.42", "H145": "Si11 1.49", "H146": "Si12 1.49"}, "loewdin_charges_e": {"Si11": 0.42, "Si12": 0.14, "H145": -0.06, "H146": -0.03, "mean of all atoms": 0.04}, "gap_eV": {"r²SCAN+rVV10": 0.58, "HSE06-D3(BJ)": 0.95}, "band_edges_from_the_vacuum_eV": {"r²SCAN+rVV10": {"highest_filled": -5.28, "lowest_empty": -4.7}, "HSE06-D3(BJ)": {"highest_filled": -5.44, "lowest_empty": -4.49}}, "dipole_e_Å": -0.29}, {"state": "the path's start", "is": "a minimum", "energy_eV": 0.0, "lengths_Å": {"H145–H146": 3.49, "Si11–H145": 1.49, "Si12–H146": 1.49, "Si11–H146": 3.24}}, {"state": "the saddle", "is": "a saddle", "energy_eV": 2.62, "lengths_Å": {"H145–H146": 0.94, "Si11–H145": 1.7, "Si12–H146": 2.16, "Si11–H146": 1.77}, "angles_deg": {"Si11–H145–H146": 78, "Si12–H146–H145": 144}, "imaginary_wavenumber_per_cm": 744, "stiff_vibrations_per_cm": [1362, 1992], "bonded_neighbours_Å": {"Si11": "H145 1.70, H146 1.77, C23 1.93, Si12 2.38, Si27 2.41", "Si12": "Si24 2.34, Si28 2.37, Si11 2.38", "H145": "H146 0.94, Si11 1.70", "H146": "H145 0.94, Si11 1.77"}, "loewdin_charges_e": {"Si11": 0.52, "Si12": -0.16, "H145": 0.05, "H146": 0.15, "mean of all atoms": 0.04}, "gap_eV": {"r²SCAN+rVV10": 0.55, "HSE06-D3(BJ)": 0.87}, "dipole_e_Å": -0.24}, {"state": "the path's end", "is": "a minimum", "energy_eV": 2.18, "lengths_Å": {"H145–H146": 0.75, "Si11–H145": 3.26, "Si12–H146": 4.2, "Si11–H146": 3.12}, "stiff_vibrations_per_cm": [4365], "bonded_neighbours_Å": {"Si11": "C23 1.93, Si12 2.30, Si27 2.37", "Si12": "Si11 2.30, Si24 2.35, Si28 2.38", "H145": "H146 0.75", "H146": "H145 0.75"}, "loewdin_charges_e": {"Si11": 0.48, "Si12": -0.1, "H145": 0.03, "H146": 0.04, "mean of all atoms": 0.04}, "gap_eV": {"r²SCAN+rVV10": 0.5, "HSE06-D3(BJ)": 0.83}, "dipole_e_Å": -0.32}, {"state": "the surface after the step", "is": "a minimum", "bonded_neighbours_Å": {"Si11": "C23 1.93, Si12 2.30, Si27 2.37", "Si12": "Si11 2.30, Si24 2.35, Si28 2.38"}, "loewdin_charges_e": {"Si11": 0.48, "Si12": -0.1, "mean of all atoms": 0.04}, "gap_eV": {"r²SCAN+rVV10": 0.5, "HSE06-D3(BJ)": 0.83}, "band_edges_from_the_vacuum_eV": {"r²SCAN+rVV10": {"highest_filled": -5.21, "lowest_empty": -4.71}, "HSE06-D3(BJ)": {"highest_filled": -5.34, "lowest_empty": -4.51}}, "dipole_e_Å": -0.33}, {"state": "the leaving gas", "is": "a molecule of H₂", "lengths_Å": {"H145–H146": 0.74}, "stiff_vibrations_per_cm": [4429], "bonded_neighbours_Å": {"H145": "H146 0.74", "H146": "H145 0.74"}, "loewdin_charges_e": {"H145": 0.04, "H146": 0.04, "mean of all atoms": 0.04}, "homo_lumo_gap_eV": {"r²SCAN+rVV10": 10.91, "HSE06-D3(BJ)": 11.49}}]}, "structures": {"about": "Positions in Å of the reacting groups and the atoms that hold them, with the vacuum along +z. The slab is periodic in its plane, so two bonded atoms may be printed a cell apart. The minima and saddles are r²SCAN+rVV10's.", "the path's start": "Si11 8.32 7.29 14.63; Si12 10.71 7.60 14.90; C23 7.93 5.75 13.47; Si24 11.39 5.72 13.70; Si27 7.75 9.44 13.72; Si28 11.36 9.61 13.81; H145 7.63 7.08 15.93; H146 11.05 7.57 16.35", "the saddle": "Si11 8.49 7.35 14.30; Si12 10.76 7.61 14.97; C23 7.92 5.71 13.45; Si24 11.41 5.74 13.73; Si27 7.73 9.56 13.72; Si28 11.37 9.58 13.80; H145 7.98 7.18 15.92; H146 8.91 7.25 16.02", "the path's end": "Si11 8.65 7.39 14.14; Si12 10.77 7.59 15.02; C23 7.94 5.74 13.45; Si24 11.42 5.74 13.73; Si27 7.71 9.53 13.72; Si28 11.35 9.57 13.83; H145 6.40 6.55 16.35; H146 7.07 6.51 16.69"}, "notes_on_the_results": {"doubts": ["At the top saddle the reacting dimer tilts as both of its neighbours in the row do, where the clean face's alternate. A second search, with the bare dimers tilted the other way, gave no sound path that was clearly lower."]}, "run_times": ["relaxations with the learned potential PET-MAD and D3(BJ) (146 atoms): 89 s on 8 vCPUs (AMD EPYC).", "r²SCAN+rVV10 relaxation in our DFT code, with the learned potential PET-MAD choosing the steps, 11 runs (144 to 146 atoms): 49 to 173 s each on 16 vCPUs (AMD EPYC, Intel Xeon).", "r²SCAN+rVV10 single point in our DFT code, with a search for lower electronic states, 19 runs (144 to 146 atoms): 112 to 713 s each on 16 vCPUs (AMD EPYC, Intel Xeon).", "search for the step's paths with the learned potential PET-MAD and D3(BJ), 2 runs (146 atoms): 643 to 790 s each on 16 vCPUs (AMD EPYC, Intel Xeon).", "r²SCAN+rVV10 search for saddles and their ends in our DFT code, with the learned potential PET-MAD choosing the steps, 2 runs (146 atoms): 585 to 2,115 s each on 16 vCPUs (AMD EPYC, Intel Xeon).", "r²SCAN+rVV10 relaxation of a molecule in our DFT code, with the learned potential PET-MAD choosing the steps, 2 runs (2 atoms): 10 to 12 s each on 8 vCPUs (AMD EPYC).", "r²SCAN+rVV10 single point of a molecule in our DFT code, with a search for lower electronic states, 2 runs (2 atoms): 14 to 15 s each on 8 vCPUs (AMD EPYC).", "rev-vdW-DF2 single point of a molecule in our DFT code, with a search for lower electronic states, 2 runs (2 atoms): 9 to 12 s each on 8 vCPUs (AMD EPYC).", "RPBE single point of a molecule in our DFT code, with a search for lower electronic states, 2 runs (2 atoms): 6 to 7 s each on 8 vCPUs (AMD EPYC).", "HSE06-D3(BJ) single point of a molecule in our DFT code, with a search for lower electronic states, 2 runs (2 atoms): 9 s each on 8 vCPUs (AMD EPYC).", "rev-vdW-DF2 single point in our DFT code, with a search for lower electronic states, 2 runs (146 atoms): 117 to 149 s each on 16 vCPUs (Intel Xeon).", "RPBE single point in our DFT code, with a search for lower electronic states, 2 runs (146 atoms): 39 to 167 s each on 16 vCPUs (AMD EPYC, Intel Xeon).", "HSE06-D3(BJ) single point in our DFT code, with a search for lower electronic states (146 atoms): 21 s on one H200.", "rev-vdW-DF2 single points on 3 structures in our DFT code, with a search for lower electronic states, 2 runs (146 atoms): 147 to 305 s each on 16 vCPUs (AMD EPYC, Intel Xeon).", "RPBE single points on 3 structures in our DFT code, with a search for lower electronic states, 2 runs (146 atoms): 182 to 507 s each on 16 vCPUs (AMD EPYC, Intel Xeon).", "HSE06-D3(BJ) single points on 3 structures in our DFT code, with a search for lower electronic states (146 atoms): 61 s on one H200.", "r²SCAN+rVV10 force constants by finite differences in our DFT code, 8 runs (144 to 146 atoms): 346 to 1,685 s each on 16 vCPUs (AMD EPYC, Intel Xeon).", "r²SCAN+rVV10 force constants by finite differences in our DFT code, 2 runs (2 atoms): 19 to 21 s each on 8 vCPUs (AMD EPYC).", "HSE06-D3(BJ) single point in our DFT code, with a search for lower electronic states (146 atoms): 20 s on one H100.", "HSE06-D3(BJ) single points on 3 structures in our DFT code, with a search for lower electronic states (146 atoms): 58 s on one H100."]}